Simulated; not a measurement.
{"formula": "CaCuF5", "space_group": "C2/c", "property": "relaxed structure and formation energy", "method": {"name": "r²SCAN", "program": "dft", "known_error": "On oxides and halides in our tests, it missed measured formation enthalpies by 0.07 eV per atom and volumes by 1% on average. Its competing phases and elements may have used any of our builds. Put on one zero, their energies agreed within 0.13 meV per atom in nine of ten, but about one magnetic run in fifty ended in another state."}, "notes": ["A learned potential took the relaxation's first steps, and DFT finished it. No distortion of lower symmetry was looked for, except any that an order of spins or orbitals brings, so the crystal may be unstable against one.", "The hull is built from a list of measured and predicted phases of these elements, in the same method. Most of those were relaxed by a learned potential and then loosely by DFT, which in a few left the potential's cell as it was.", "In our tests the cohesive energies of 22 transition metals missed by 0.4 eV per atom on average, and a compound carries its elements' errors in proportion.", "A label such as F1 counts that element's sites, in the structure's order.", "The formation energy is relative to fcc Ca, fcc Cu and F₂ molecules.", "The relaxed crystal is itself among the listed phases, one from the Materials Project.", "Its gap is called direct or indirect in the zone of the magnetic cell, which is twice as large as the crystal's primitive cell and folds its bands.", "r²SCAN can choose the wrong magnetic order, or give one to a crystal that really has none."], "caution": "Some of these results are doubtful; see the notes after them.", "values": {"formation_energy_eV_per_atom": -2.76, "energy_above_hull_meV_per_atom": 9, "cohesive_energy_eV_per_atom": 4.24, "band_gap_eV": 1.42, "gap_is_direct": true, "least_direct_gap_eV": 1.42, "density_g_per_cm3": 3.42, "volume_Å3_per_atom": 13.76, "magnetic_order": "antiferromagnetic", "kind_of_order_is_decided_in_this_method": true, "net_moment_μB_per_formula_unit": 0.0, "dimensions_of_bonding": 3, "is_polar": false, "nearest_neighbours_Å": {"Cu–F": 1.84, "Ca–F": 2.2}, "neighbours": {"Ca": "7 F at 2.20 to 2.47 Å [distorted CaF₇ pentagonal bipyramid]", "Cu": "6 F (2 at 1.84, 2 at 1.89 and 2 at 1.92 Å) [CuF₆ octahedron, angles 85 to 95°]", "F1": "2 Cu at 1.92 Å (155° apart) and 1 Ca at 2.47 Å", "F2": "1 Cu at 1.89 Å and 2 Ca at 2.30 and 2.35 Å", "F3": "1 Cu at 1.84 Å and 1 Ca at 2.20 Å"}, "shortest_distances_of_other_pairs_Å": {"Ca–Cu": 3.45, "Cu–Cu": 3.75, "Ca–Ca": 3.79}, "lowest_mixture_of_other_formulas": [{"formula": "CuF3", "space_group": "R-3c", "share_of_atoms": 0.571, "formation_energy_eV_per_atom": -1.662, "structure_is_from": "our own calculations"}, {"formula": "CaF2", "space_group": "Fm-3m", "share_of_atoms": 0.429, "formation_energy_eV_per_atom": -4.245, "structure_is_from": "the Materials Project"}], "energy_above_that_mixture_meV_per_atom": 9}, "structure": {"cell": {"a": 8.902, "b": 6.374, "c": 7.491, "beta": 114.98}, "sites": [["Ca", "4e", 0, 0.454, 0.25], ["Cu", "4a", 0, 0, 0], ["F", "4e", 0, 0.0663, 0.25], ["F", "8f", 0.0132, 0.293, 0.9747], ["F", "8f", 0.2278, 0.0221, 0.6173]], "relaxed_in": "r²SCAN", "before_relaxation": {"source": "a calculated one from the Alexandria database", "space_group": "P-1", "cell": {"a": 5.505, "b": 5.532, "c": 7.765, "alpha": 110.55, "beta": 96.38, "gamma": 109.4}, "sites": [["Ca", "2i", 0.4537, 0.2064, 0.7534], ["Cu", "1a", 0, 0, 0], ["Cu", "1g", 0, 0.5, 0.5], ["F", "2i", 0.0756, 0.827, 0.7616], ["F", "2i", 0.2194, 0.3784, 0.6072], ["F", "2i", 0.2625, 0.9304, 0.1259], ["F", "2i", 0.276, 0.3433, 0.0206], ["F", "2i", 0.2974, 0.7693, 0.4731]]}}, "notes_on_the_results": {"notes": ["The crystal's relaxation began in space group P-1 with 14 atoms in the primitive cell, and ended within 0.03 Å of the higher symmetry of space group C2/c.", "Through its 7 F, Ca shares edges with 2 Ca and 2 Cu, and corners with 4 Cu. Through its 6 F, Cu shares edges with 2 Ca, and corners with 4 Ca and 2 Cu (Cu–F–Cu 155°).", "Another structure of this formula, one from the Materials Project in space group P2_1/c, is level with the crystal, and its volume is about 2% smaller.", "Without a U, the gap in r²SCAN of a compound with moments on an open d shell can be several times too narrow."]}, "run_times": {"relaxation_and_ground_state": ["The learned potential PET-MAD, first guess at the structure, which DFT may not use (14 atoms): 11 s on 4 vCPUs (Intel Xeon).", "r²SCAN single point, 31 runs (spin-polarised): from 9 s (14 atoms, 60 k-points) to 44 s (56 atoms, 32 k-points, light settings) on 16 vCPUs (AMD EPYC), summing to 11 min.", "r²SCAN single point (14 atoms, 112 k-points, light settings): 15 s on 4 vCPUs (AMD EPYC).", "r²SCAN relaxation, 3 runs (spin-polarised): from 16 s (14 atoms, 60 k-points, 6 steps) to 58 s (14 atoms, 192 k-points, 11 steps) on 16 vCPUs (AMD EPYC), summing to 93 s.", "r²SCAN single point with band energies, 3 runs (28 atoms, 120 k-points, spin-polarised): from 34 s (bands at 15 k-points) to 71 s (bands at 112 k-points) on 16 vCPUs (AMD EPYC), summing to 2.6 min.", "Together these used 4.0 vCPU-hours."]}}